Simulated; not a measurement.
{"formula": "Y2GeTaN5", "space_group": "Cmc2_1", "property": "infrared spectrum", "method": {"name": "r²SCAN, from the harmonic vibrations at Γ and the Born charges", "program": "dft", "known_error": "In our tests of r²SCAN on 200 measured infrared and Raman lines of 41 crystals, half of the frequencies were within 1.6% and nine in ten within 7%, soft ones worst, but no intensity was compared with a measurement."}, "notes": ["By symmetry, the optical modes are 9A2, seen in Raman spectra alone; and 17A1 + 8B1 + 17B2, seen in both Raman and infrared spectra.", "Only a few kinds of bond are examined in naming a mode's motion, so it may also stretch others.", "The lines are at their harmonic, transverse frequencies, and a negative one is imaginary. Stability away from Γ wasn't calculated. Intensities are areas, averaged over directions and for a mole of the formula as it's written. A relative one has the largest as 100, and is null where symmetry forbids the line. Brackets give the direction of the field that is absorbed. Only the main shares of the kinetic energy are given.", "The values leave out spin–orbit coupling."], "caution": "Some of these results are doubtful; see the notes after them.", "values": {"infrared_active_lines": 42, "strongest_line_cm-1": null, "as_calculated_for_the_unstable_structure": {"strongest_line_cm-1": 242, "its_intensity_km_per_mol": 3515, "total_intensity_km_per_mol": 17138, "highest_polar_longitudinal_frequency_cm-1": 866, "lines": [{"frequency_cm-1": -91, "symmetry": "B1 (∥ a)", "relative_intensity": 46, "raman_active": true, "kinetic_energy": "Ta 61%, N 17%, Y 17%"}, {"frequency_cm-1": -76, "symmetry": "A2", "relative_intensity": null, "raman_active": true, "kinetic_energy": "Ta 96%"}, {"frequency_cm-1": 85, "symmetry": "A1 (∥ c)", "relative_intensity": 0, "raman_active": true, "kinetic_energy": "Ta 51%, Y 37%"}, {"frequency_cm-1": 105, "symmetry": "B2 (∥ b)", "relative_intensity": 0, "raman_active": true, "kinetic_energy": "Y 48%, Ta 48%"}, {"frequency_cm-1": 109, "symmetry": "A2", "relative_intensity": null, "raman_active": true, "kinetic_energy": "Y 93%"}, {"frequency_cm-1": 128, "symmetry": "A1 (∥ c)", "relative_intensity": 0, "raman_active": true, "kinetic_energy": "Y 58%, Ta 19%, Ge 16%"}, {"frequency_cm-1": 142, "symmetry": "A2", "relative_intensity": null, "raman_active": true, "kinetic_energy": "Y 79%, Ge 16%"}, {"frequency_cm-1": 143, "symmetry": "B1 (∥ a)", "relative_intensity": 0, "raman_active": true, "kinetic_energy": "Y 100%"}, {"frequency_cm-1": 154, "symmetry": "A2", "relative_intensity": null, "raman_active": true, "kinetic_energy": "Ge 60%, Y 20%, N 19%"}, {"frequency_cm-1": 157, "symmetry": "A1 (∥ c)", "relative_intensity": 0, "raman_active": true, "kinetic_energy": "Y 69%, Ge 25%"}, {"frequency_cm-1": 163, "symmetry": "B2 (∥ b)", "relative_intensity": 0, "raman_active": true, "kinetic_energy": "Y 57%, Ta 34%"}, {"frequency_cm-1": 172, "symmetry": "B1 (∥ a)", "relative_intensity": 11, "raman_active": true, "kinetic_energy": "Ge 50%, Y 38%"}, {"frequency_cm-1": 174, "symmetry": "B2 (∥ b)", "relative_intensity": 3, "raman_active": true, "kinetic_energy": "Ge 64%, Y 17%, N 17%"}, {"frequency_cm-1": 182, "symmetry": "A1 (∥ c)", "relative_intensity": 11, "raman_active": true, "kinetic_energy": "Ge 42%, Y 26%, N 25%"}, {"frequency_cm-1": 197, "symmetry": "B2 (∥ b)", "relative_intensity": 0, "raman_active": true, "kinetic_energy": "Y 78%"}, {"frequency_cm-1": 202, "symmetry": "B2 (∥ b)", "relative_intensity": 1, "raman_active": true, "kinetic_energy": "Y 77%"}, {"frequency_cm-1": 214, "symmetry": "A1 (∥ c)", "relative_intensity": 11, "raman_active": true, "kinetic_energy": "Y 37%, Ta 34%, N 21%"}, {"frequency_cm-1": 242, "symmetry": "B1 (∥ a)", "relative_intensity": 100, "raman_active": true, "kinetic_energy": "N 76%, Ge 17%"}, {"frequency_cm-1": 244, "symmetry": "B2 (∥ b)", "relative_intensity": 5, "raman_active": true, "kinetic_energy": "Ge 47%, Ta 31%"}, {"frequency_cm-1": 252, "symmetry": "A1 (∥ c)", "relative_intensity": 2, "raman_active": true, "kinetic_energy": "Y 59%, N 33%"}, {"frequency_cm-1": 276, "symmetry": "A2", "relative_intensity": null, "raman_active": true, "kinetic_energy": "N 85%"}, {"frequency_cm-1": 280, "symmetry": "A1 (∥ c)", "relative_intensity": 7, "raman_active": true, "kinetic_energy": "Ge 34%, Y 29%, Ta 22%"}, {"frequency_cm-1": 283, "symmetry": "B2 (∥ b)", "relative_intensity": 4, "raman_active": true, "kinetic_energy": "Y 45%, N 23%, Ge 22%"}, {"frequency_cm-1": 288, "symmetry": "A1 (∥ c)", "relative_intensity": 1, "raman_active": true, "kinetic_energy": "N 52%, Y 39%"}, {"frequency_cm-1": 302, "symmetry": "B2 (∥ b)", "relative_intensity": 28, "raman_active": true, "kinetic_energy": "N 73%, Y 19%"}, {"frequency_cm-1": 332, "symmetry": "A1 (∥ c)", "relative_intensity": 49, "raman_active": true, "kinetic_energy": "N 84%"}, {"frequency_cm-1": 352, "symmetry": "A2", "relative_intensity": null, "raman_active": true, "kinetic_energy": "N 98%"}, {"frequency_cm-1": 356, "symmetry": "B1 (∥ a)", "relative_intensity": 4, "raman_active": true, "kinetic_energy": "N 98%"}, {"frequency_cm-1": 377, "symmetry": "A1 (∥ c)", "relative_intensity": 22, "raman_active": true, "kinetic_energy": "N 76%, Ge 16%"}, {"frequency_cm-1": 387, "symmetry": "B2 (∥ b)", "relative_intensity": 53, "raman_active": true, "kinetic_energy": "N 90%"}, {"frequency_cm-1": 407, "symmetry": "A1 (∥ c)", "relative_intensity": 0, "raman_active": true, "kinetic_energy": "N 94%"}, {"frequency_cm-1": 412, "symmetry": "B1 (∥ a)", "relative_intensity": 28, "raman_active": true, "kinetic_energy": "N 94%"}, {"frequency_cm-1": 414, "symmetry": "A2", "relative_intensity": null, "raman_active": true, "kinetic_energy": "N 95%"}, {"frequency_cm-1": 442, "symmetry": "B2 (∥ b)", "relative_intensity": 3, "raman_active": true, "kinetic_energy": "N 96%"}, {"frequency_cm-1": 458, "symmetry": "B2 (∥ b)", "relative_intensity": 19, "raman_active": true, "kinetic_energy": "N 90%"}, {"frequency_cm-1": 482, "symmetry": "A2", "relative_intensity": null, "raman_active": true, "kinetic_energy": "N 99%"}, {"frequency_cm-1": 489, "symmetry": "A1 (∥ c)", "relative_intensity": 4, "raman_active": true, "kinetic_energy": "N 87%"}, {"frequency_cm-1": 501, "symmetry": "B1 (∥ a)", "relative_intensity": 2, "raman_active": true, "kinetic_energy": "N 100%"}, {"frequency_cm-1": 544, "symmetry": "B2 (∥ b)", "relative_intensity": 7, "raman_active": true, "kinetic_energy": "N 96%"}, {"frequency_cm-1": 577, "symmetry": "A1 (∥ c)", "relative_intensity": 0, "raman_active": true, "kinetic_energy": "N 90%"}, {"frequency_cm-1": 583, "symmetry": "B2 (∥ b)", "relative_intensity": 3, "raman_active": true, "kinetic_energy": "N 93%"}, {"frequency_cm-1": 607, "symmetry": "B2 (∥ b)", "relative_intensity": 18, "raman_active": true, "kinetic_energy": "N 96%", "motion": "stretches Ge–N"}, {"frequency_cm-1": 629, "symmetry": "A1 (∥ c)", "relative_intensity": 6, "raman_active": true, "kinetic_energy": "N 96%"}, {"frequency_cm-1": 656, "symmetry": "A1 (∥ c)", "relative_intensity": 7, "raman_active": true, "kinetic_energy": "N 97%", "motion": "stretches Ge–N"}, {"frequency_cm-1": 682, "symmetry": "B2 (∥ b)", "relative_intensity": 0, "raman_active": true, "kinetic_energy": "N 91%"}, {"frequency_cm-1": 698, "symmetry": "A1 (∥ c)", "relative_intensity": 3, "raman_active": true, "kinetic_energy": "N 97%"}, {"frequency_cm-1": 711, "symmetry": "B1 (∥ a)", "relative_intensity": 13, "raman_active": true, "kinetic_energy": "N 89%", "motion": "stretches Ge–N"}, {"frequency_cm-1": 713, "symmetry": "A2", "relative_intensity": null, "raman_active": true, "kinetic_energy": "N 89%", "motion": "stretches Ge–N"}, {"frequency_cm-1": 732, "symmetry": "B2 (∥ b)", "relative_intensity": 0, "raman_active": true, "kinetic_energy": "N 90%", "motion": "stretches Ge–N"}, {"frequency_cm-1": 822, "symmetry": "B2 (∥ b)", "relative_intensity": 18, "raman_active": true, "kinetic_energy": "N 99%", "motion": "stretches Ge–N"}, {"frequency_cm-1": 825, "symmetry": "A1 (∥ c)", "relative_intensity": 0, "raman_active": true, "kinetic_energy": "N 99%", "motion": "stretches Ge–N"}]}}, "structure": {"cell": {"a": 3.16, "b": 13.604, "c": 10.119}, "sites": [["Y", "4a", 0, 0.1177, 0], ["Y", "4a", 0, 0.1297, 0.4322], ["Ge", "4a", 0, 0.4918, 0.2387], ["Ta", "4a", 0, 0.2249, 0.7072], ["N", "4a", 0, 0.0587, 0.6672], ["N", "4a", 0, 0.2854, 0.0694], ["N", "4a", 0, 0.2959, 0.342], ["N", "4a", 0, 0.3705, 0.7017], ["N", "4a", 0, 0.4998, 0.4209]], "relaxed_in": "r²SCAN", "starting_structure": "a calculated one from the Alexandria database"}, "ground_state": {"method": "r²SCAN", "program": "dft", "energy_above_hull_meV_per_atom": 0, "magnetic_order": "none"}, "notes_on_the_results": {"notes": ["No line or strength counts as a value, since the structure is unstable.", "The Born charges, as means over directions and each element's atoms, are 3.84 for Y, 3.55 for Ge, 6.72 for Ta and −3.59 for N. A line's dipole needn't follow from the mean Born charges, since their principal values run from 4.60 to 9.54 for Ta and from −5.82 to −2.34 for N.", "An imaginary frequency means that in r²SCAN the crystal would distort along that vibration. Moving the atoms along the vibration at 91i cm⁻¹ would lower the space group to Cc.", "The remaining notes are on the crystal's structure and ground state.", "At its size, the gap in r²SCAN is typically 20 to 40% too narrow, by our tests, and can be under half the real one."]}, "run_times": {"this_property": ["r²SCAN DFPT Γ-point phonons, permittivity and Born charges with their ground state (18 atoms, 120 k-points, 675-point k-mesh for the density and further k-points of its own for the field's response): 3.2 min on 16 vCPUs (Intel Xeon)."]}}